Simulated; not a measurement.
{"material": "TiCr₂ on GaN(000-1)", "family": "contacts to nitride semiconductors", "design": {"semiconductor": "GaN", "face": "(000-1)", "contact": "TiCr2"}, "name": "TiCr₂ on GaN(000-1)", "semiconductor": "GaN", "semiconductor_face": "(000-1)", "contact": "TiCr2", "contact_structure": "relaxed from COD 1525361", "contact_space_group": "P6_3/mmc", "spin": "none, so any magnetic order is left out", "terminating_element": null, "segregated_element": null, "method": "Periodic cells of alternating semiconductor and contact, each with two interfaces and its own orientation of the contact, which takes the strain. The learned potential PET-MAD chose each cell's endings and arrangement. Our DFT code then relaxed all but the semiconductor's middle in r²SCAN (PAW, 480 eV). A barrier joins r²SCAN's Fermi level to the bulk's HSE06 band edges through the electrostatic potential in that middle, with spin–orbit coupling in the valence edge. It is the named face's, and the interface energy is the mean of that face's and the opposite one's. The interface energy is against the bulk semiconductor and the strained contact, whose strain energy is the learned potential's, at the chemical potentials given, which are in the middle of any range that is left free, and against the pure element for any added atoms. That with no reservoir has each cell at the potentials that favour it least, of those that the two crystals allow. A relaxation has settled once its forces are under 0.12 eV/Å and the next step promises under 0.03 eV, or once they are under 0.35 eV/Å and two steps have gained under 0.03 eV.", "check_against_measurements": {"summary": "This method failed its comparison with measurements on such contacts. Against published electron barriers of 13 contacts on GaN and AlN, it was 1.16 eV off (root mean square), though studies of n-type and p-type layers differ by more than that among themselves. Within one study, the difference between two contacts was 1.00 eV off, which is worse than the 0.42 eV of predicting none. AlGaN₂, BN, most compounds and interface energies are unchecked. That comparison came before the search was made to favour stoichiometric faces, and a rerun of most of its cases was still worse than predicting none. The calculated gaps of GaN and AlN are 3.15 and 5.61 eV, against a measured 3.43 (Liu et al., MRS Proceedings) and 6.02 (Physical Review B 82, 075208, 2010). So these values are this method's, and aren't known to be a real contact's.", "properties": {}}, "notes": ["with one cell, the barrier is that of the arrangement found, and another search could give a different one", "on this polar face the barrier is rough, as the potential's slope in the semiconductor's middle is followed in a straight line to the face", "every interface is clean and at 0 K; the search lets the outer 3 to 4 Å of each crystal mix, which for a reactive metal can take up most or all of the contact, as that may be only 11 Å thick", "the search is short and can miss the lowest arrangement, and the barriers have no image lowering or band bending", "the k-mesh is shifted to leave out the zone's centre, so states at a band's very edge aren't sampled; a negative barrier means that the Fermi level lies in the band, and its size is rough", "VASP supplied the band edges' small steps from the k-mesh to the true extrema, and the spin–orbit shift", "in choosing the cells, any more or less N than a stoichiometric face has was priced at whichever end of the semiconductor's range of chemical potentials favours it least", "the search could add or remove outer atoms, so the element that meets the contact needn't be the one that usually ends this face"], "caution": "Some of these results are doubtful; see the notes after them.", "electron_barrier_eV": 0.94, "hole_barrier_eV": 2.21, "hse06_band_gap_eV": 3.15, "interface_energy_J_per_m2": 0.19, "interface_energy_with_no_reservoir_J_per_m2": 0.87, "values_are": "means over the cells", "cells_without_a_result": 0, "barrier_standard_error_eV": 0.27, "barrier_standard_error_is": "from the 0.27 eV by which such a contact's cells usually scatter", "chemical_potentials_against_the_elements_eV": {"Ga": -0.65, "N": -0.65, "Ti": -0.12, "Cr": -0.06}, "cells": [{"contact_face": "(0001)", "contact_strains_percent": [0.3, 0.3], "area_angstrom2": 61.6, "formula": "Cr50Ga55N62Ti31", "electron_barrier_eV": 0.94, "hole_barrier_eV": 2.21, "interface_energy_J_per_m2": 0.19, "rough_electron_barrier_at_the_opposite_face_eV": 1.4, "depth_of_the_deepest_atom_whose_bonding_differs_from_the_bulks_angstrom": 5.2, "k_mesh": [4, 4, 1], "largest_force_eV_per_angstrom": 0.075, "relaxation_settled": true, "thickest_mixed_layer_angstrom": 1.4, "contact_atoms": 81, "contact_atoms_over_3.6_angstrom_from_the_semiconductors": 52, "structure_from_the_learned_potential": {"lattice_angstrom": [[6.377, 5.523, 0.0], [-7.971, 2.761, 0.0], [-4.593, 0.37, 39.392]], "species": ["Cr", "Cr", "Cr", "Cr", "Cr", "Cr", "Cr", "Cr", "Cr", "Ti", "Ti", "Ti", "N", "Cr", "N", "N", "Cr", "Ti", "Ti", "Ti", "N", "N", "N", "N", "Ti", "N", "N", "Ga", "Ga", "N", "Ga", "Ga", "Ga", "N", "N", "Ga", "N", "Ga", "N", "Ga", "Ga", "Ga", "Ga", "Ga", "Ga", "Ga", "N", "N", "N", "N", "N", "N", "N", "Ga", "Ga", "Ga", "Ga", "Ga", "Ga", "Ga", "N", "N", "N", "N", "N", "N", "N", "Ga", "Ga", "Ga", "Ga", "Ga", "Ga", "Ga", "N", "N", "N", "N", "N", "N", "N", "Ga", "Ga", "Ga", "Ga", "Ga", "Ga", "Ga", "N", "N", "N", "N", "N", "N", "N", "Ga", "Ga", "Ga", "Ga", "Ga", "Ga", "Ga", "N", "N", "N", "N", "N", "N", "N", "Ga", "Ga", "Ga", "Ga", "Ga", "Ga", "Ga", "N", "N", "N", "N", "N", "N", "N", "Ga", "Ga", "Ga", "Ga", "Ga", "Ga", "N", "N", "N", "N", "N", "N", "Ti", "Ti", "Cr", "Ti", "Cr", "Cr", "Ti", "Ti", "Ti", "Cr", "Cr", "Cr", "Cr", "Cr", "Cr", "Cr", "Cr", "Cr", "Ti", "Ti", "Ti", "Cr", "Cr", "Cr", "Ti", "Ti", "Ti", "Cr", "Cr", "Cr", "Cr", "Cr", "Cr", "Cr", "Cr", "Cr", "Ti", "Ti", "Ti", "Cr", "Cr", "Cr", "Ti", "Ti", "Ti", "Cr", "Cr", "Cr", "Cr", "Cr", "Cr", "Cr", "Cr", "Cr", "Ti", "Ti", "Ti", "Cr", "Cr", "Cr", "Ti", "Ti", "Ti"], "cartesian_positions_angstrom": [[-2.458, 5.309, -13.5], [3.903, 4.422, -13.505], [2.241, 6.273, -13.448], [1.498, 3.899, -13.417], [-3.339, 2.94, -13.42], [-1.795, 7.557, -13.318], [-5.78, 2.474, -13.326], [0.713, 1.584, -13.287], [-0.758, 3.432, -13.284], [-4.648, 4.798, -12.079], [-1.809, 1.43, -11.803], [-0.281, 5.595, -11.693], [-6.164, 3.7, -11.645], [2.398, 4.833, -11.438], [-3.325, 3.138, -11.506], [-0.676, 3.398, -11.334], [-7.53, 2.681, -11.136], [-3.151, 6.744, -11.014], [-4.879, 2.152, -10.857], [1.019, 2.669, -10.662], [3.067, 3.287, -10.406], [1.277, 5.708, -10.359], [-1.352, 0.255, -10.291], [-1.636, 5.938, -10.105], [-2.125, 3.942, -10.28], [-5.224, 2.517, -8.894], [1.165, 2.627, -8.478], [-1.878, 0.724, -8.504], [2.955, 3.475, -8.389], [-2.107, 2.689, -8.775], [1.258, 6.087, -8.437], [-6.82, 3.461, -8.522], [-1.815, 6.249, -8.154], [2.945, 5.371, -7.694], [-3.477, 5.337, -7.575], [-0.529, 3.338, -7.661], [-0.282, -0.121, -7.576], [-3.752, 3.286, -7.756], [-0.229, 5.344, -7.48], [-4.664, 2.745, -5.575], [-3.22, 5.477, -5.571], [-1.537, 2.759, -5.525], [-0.023, 5.545, -5.53], [-0.069, -0.017, -5.598], [1.596, 2.729, -5.201], [3.136, 5.52, -5.65], [-6.381, 3.627, -4.963], [3.187, 3.684, -4.933], [-3.121, 3.7, -4.814], [-1.636, 6.44, -4.926], [-1.643, 0.893, -4.922], [0.058, 3.72, -4.815], [1.584, 6.437, -4.914], [-6.377, 3.682, -2.917], [3.188, 3.682, -2.917], [-3.188, 3.682, -2.917], [-1.594, 6.443, -2.917], [-1.594, 0.92, -2.917], [0.0, 3.682, -2.917], [1.594, 6.443, -2.917], [-4.783, 2.761, -2.277], [-3.188, 5.522, -2.277], [-1.594, 2.761, -2.277], [0.0, 5.522, -2.277], [0.0, 0.0, -2.277], [1.594, 2.761, -2.277], [3.188, 5.522, -2.277], [-4.783, 2.761, -0.32], [-3.188, 5.522, -0.32], [-1.594, 2.761, -0.32], [0.0, 5.522, -0.32], [0.0, 0.0, -0.32], [1.594, 2.761, -0.32], [3.188, 5.522, -0.32], [-6.377, 3.682, 0.32], [3.188, 3.682, 0.32], [-3.188, 3.682, 0.32], [-1.594, 6.443, 0.32], [-1.594, 0.92, 0.32], [0.0, 3.682, 0.32], [1.594, 6.443, 0.32], [-6.377, 3.682, 2.277], [3.188, 3.682, 2.277], [-3.188, 3.682, 2.277], [-1.594, 6.443, 2.277], [-1.594, 0.92, 2.277], [0.0, 3.682, 2.277], [1.594, 6.443, 2.277], [-4.783, 2.761, 2.917], [-3.188, 5.522, 2.917], [-1.594, 2.761, 2.917], [0.0, 5.522, 2.917], [0.0, 0.0, 2.917], [1.594, 2.761, 2.917], [3.188, 5.522, 2.917], [-4.783, 2.771, 4.86], [-3.186, 5.519, 4.871], [-1.598, 2.761, 4.864], [0.004, 5.527, 4.862], [0.001, 0.004, 4.859], [1.592, 2.762, 4.866], [3.194, 5.529, 4.873], [-6.379, 3.675, 5.532], [3.187, 3.681, 5.504], [-3.198, 3.677, 5.513], [-1.588, 6.454, 5.517], [-1.582, 0.917, 5.507], [-0.0, 3.688, 5.486], [1.589, 6.461, 5.519], [-0.068, 3.639, 7.425], [-1.582, 6.466, 7.451], [1.585, 6.487, 7.456], [-6.383, 3.676, 7.472], [-1.569, 0.994, 7.462], [3.18, 3.677, 7.441], [-3.133, 3.629, 7.472], [3.192, 5.56, 8.006], [-3.159, 5.503, 8.029], [1.56, 2.765, 8.057], [-1.588, 2.759, 8.129], [0.008, 5.5, 8.076], [6.362, 5.524, 8.193], [-4.782, 2.801, 8.204], [3.168, 5.535, 9.872], [-3.123, 5.505, 9.903], [0.016, 5.339, 9.951], [1.543, 2.654, 9.971], [0.031, 0.144, 10.148], [-4.823, 2.914, 10.17], [3.204, 3.683, 10.294], [1.554, 6.426, 10.688], [-1.523, 6.4, 10.738], [0.096, 3.684, 10.989], [-3.118, 3.832, 11.048], [-1.88, 0.677, 11.098], [-1.527, 2.598, 11.505], [0.066, 7.048, 11.982], [1.315, 1.337, 12.1], [3.236, 3.312, 12.153], [-2.06, 5.253, 12.307], [2.716, 6.17, 12.381], [5.342, 5.302, 12.772], [-4.093, 3.413, 12.864], [0.588, 4.212, 12.882], [-0.2, 1.97, 14.21], [-6.565, 2.905, 14.26], [-1.731, 3.763, 14.294], [-2.54, 1.576, 14.296], [-0.957, 6.14, 14.307], [1.386, 6.604, 14.313], [2.212, 2.436, 14.344], [-3.363, 5.67, 14.36], [3.02, 4.736, 14.355], [-4.152, 3.367, 15.797], [5.408, 5.222, 15.762], [0.625, 4.272, 15.794], [-2.032, 5.202, 16.248], [1.156, 1.524, 16.238], [2.753, 6.125, 16.252], [-1.494, 2.438, 16.719], [0.091, 7.051, 16.721], [3.286, 3.366, 16.756], [-3.117, 4.264, 18.21], [0.073, 0.583, 18.198], [1.661, 5.185, 18.212], [-5.459, 3.814, 18.216], [4.111, 5.657, 18.209], [-0.678, 4.737, 18.203], [-3.897, 2.008, 18.207], [-2.3, 6.616, 18.209], [0.885, 2.928, 18.209], [-1.498, 2.441, 19.676], [0.095, 7.047, 19.687], [3.285, 3.362, 19.695], [-2.032, 5.202, 20.158], [1.156, 1.521, 20.158], [2.75, 6.124, 20.157], [-4.155, 3.362, 20.631], [5.408, 5.199, 20.624], [0.626, 4.286, 20.621], [-2.547, 1.531, 22.101], [-0.944, 6.153, 22.106], [2.238, 2.457, 22.116], [-1.758, 3.792, 22.094], [-6.543, 2.881, 22.13], [3.013, 4.712, 22.113], [-0.198, 1.986, 22.09], [1.398, 6.602, 22.118], [-3.397, 5.67, 22.12], [-4.144, 3.348, 23.587], [5.376, 5.186, 23.567], [0.643, 4.305, 23.551], [-2.04, 5.212, 24.027], [1.165, 1.503, 24.086], [2.746, 6.129, 24.1], [-1.478, 2.415, 24.469], [0.111, 7.089, 24.565], [3.25, 3.35, 24.578]]}, "structure_relaxed_in_r2scan": {"lattice_angstrom": [[6.377, 5.523, 0.0], [-7.971, 2.761, 0.0], [-4.543, 0.396, 39.252]], "species": ["Cr", "Cr", "Cr", "Cr", "Cr", "Cr", "Cr", "Cr", "Cr", "Ti", "Ti", "Ti", "N", "Cr", "N", "N", "Cr", "Ti", "Ti", "Ti", "N", "N", "N", "N", "Ti", "N", "N", "Ga", "Ga", "N", "Ga", "Ga", "Ga", "N", "N", "Ga", "N", "Ga", "N", "Ga", "Ga", "Ga", "Ga", "Ga", "Ga", "Ga", "N", "N", "N", "N", "N", "N", "N", "Ga", "Ga", "Ga", "Ga", "Ga", "Ga", "Ga", "N", "N", "N", "N", "N", "N", "N", "Ga", "Ga", "Ga", "Ga", "Ga", "Ga", "Ga", "N", "N", "N", "N", "N", "N", "N", "Ga", "Ga", "Ga", "Ga", "Ga", "Ga", "Ga", "N", "N", "N", "N", "N", "N", "N", "Ga", "Ga", "Ga", "Ga", "Ga", "Ga", "Ga", "N", "N", "N", "N", "N", "N", "N", "Ga", "Ga", "Ga", "Ga", "Ga", "Ga", "Ga", "N", "N", "N", "N", "N", "N", "N", "Ga", "Ga", "Ga", "Ga", "Ga", "Ga", "N", "N", "N", "N", "N", "N", "Ti", "Ti", "Cr", "Ti", "Cr", "Cr", "Ti", "Ti", "Ti", "Cr", "Cr", "Cr", "Cr", "Cr", "Cr", "Cr", "Cr", "Cr", "Ti", "Ti", "Ti", "Cr", "Cr", "Cr", "Ti", "Ti", "Ti", "Cr", "Cr", "Cr", "Cr", "Cr", "Cr", "Cr", "Cr", "Cr", "Ti", "Ti", "Ti", "Cr", "Cr", "Cr", "Ti", "Ti", "Ti", "Cr", "Cr", "Cr", "Cr", "Cr", "Cr", "Cr", "Cr", "Cr", "Ti", "Ti", "Ti", "Cr", "Cr", "Cr", "Ti", "Ti", "Ti"], "cartesian_positions_angstrom": [[-2.531, 5.311, -13.453], [3.868, 4.351, -13.392], [2.234, 6.208, -13.376], [1.462, 3.854, -13.34], [-3.409, 2.849, -13.366], [-1.849, 7.528, -13.241], [-5.835, 2.416, -13.274], [0.655, 1.529, -13.257], [-0.791, 3.386, -13.246], [-4.649, 4.724, -12.003], [-1.894, 1.439, -11.731], [-0.31, 5.552, -11.638], [-6.184, 3.596, -11.659], [2.347, 4.771, -11.353], [-3.384, 3.101, -11.421], [-0.778, 3.441, -11.31], [-7.607, 2.638, -11.088], [-3.259, 6.724, -10.836], [-4.943, 2.137, -10.748], [0.902, 2.575, -10.864], [2.91, 3.206, -10.302], [1.252, 5.716, -10.308], [-1.515, 0.243, -10.251], [-1.621, 6.015, -10.09], [-2.177, 3.971, -10.211], [-5.149, 2.569, -8.835], [1.357, 2.631, -7.577], [-1.808, 0.76, -8.41], [2.967, 3.504, -8.216], [-2.01, 2.731, -8.734], [1.322, 6.146, -8.358], [-6.788, 3.629, -8.543], [-1.762, 6.304, -8.114], [2.992, 5.421, -7.639], [-3.398, 5.361, -7.555], [-0.502, 3.418, -7.558], [-0.222, -0.09, -7.557], [-3.692, 3.32, -7.696], [-0.192, 5.387, -7.455], [-4.684, 2.766, -5.532], [-3.222, 5.502, -5.533], [-1.561, 2.781, -5.483], [-0.013, 5.531, -5.48], [-0.033, -0.001, -5.578], [1.581, 2.705, -5.537], [3.15, 5.511, -5.596], [-6.37, 3.635, -4.913], [3.165, 3.673, -4.923], [-3.132, 3.721, -4.787], [-1.625, 6.446, -4.905], [-1.627, 0.903, -4.899], [0.075, 3.703, -4.808], [1.594, 6.443, -4.893], [-6.377, 3.682, -2.917], [3.188, 3.682, -2.917], [-3.188, 3.682, -2.917], [-1.594, 6.443, -2.917], [-1.594, 0.92, -2.917], [0.0, 3.682, -2.917], [1.594, 6.443, -2.917], [-4.783, 2.761, -2.277], [-3.188, 5.522, -2.277], [-1.594, 2.761, -2.277], [0.0, 5.522, -2.277], [0.0, 0.0, -2.277], [1.594, 2.761, -2.277], [3.188, 5.522, -2.277], [-4.783, 2.761, -0.32], [-3.188, 5.522, -0.32], [-1.594, 2.761, -0.32], [0.0, 5.522, -0.32], [0.0, 0.0, -0.32], [1.594, 2.761, -0.32], [3.188, 5.522, -0.32], [-6.377, 3.682, 0.32], [3.188, 3.682, 0.32], [-3.188, 3.682, 0.32], [-1.594, 6.443, 0.32], [-1.594, 0.92, 0.32], [0.0, 3.682, 0.32], [1.594, 6.443, 0.32], [-6.377, 3.682, 2.277], [3.188, 3.682, 2.277], [-3.188, 3.682, 2.277], [-1.594, 6.443, 2.277], [-1.594, 0.92, 2.277], [0.0, 3.682, 2.277], [1.594, 6.443, 2.277], [-4.783, 2.761, 2.917], [-3.188, 5.522, 2.917], [-1.594, 2.761, 2.917], [0.0, 5.522, 2.917], [0.0, 0.0, 2.917], [1.594, 2.761, 2.917], [3.188, 5.522, 2.917], [-4.79, 2.78, 4.862], [-3.196, 5.524, 4.876], [-1.604, 2.765, 4.869], [-0.002, 5.532, 4.866], [-0.005, 0.011, 4.861], [1.586, 2.766, 4.868], [3.188, 5.532, 4.878], [-6.386, 3.684, 5.537], [3.177, 3.685, 5.514], [-3.204, 3.685, 5.511], [-1.596, 6.46, 5.512], [-1.588, 0.921, 5.503], [-0.004, 3.693, 5.486], [1.584, 6.47, 5.514], [-0.071, 3.645, 7.437], [-1.598, 6.485, 7.45], [1.58, 6.51, 7.454], [-6.398, 3.698, 7.489], [-1.576, 0.997, 7.468], [3.158, 3.682, 7.464], [-3.15, 3.642, 7.481], [3.18, 5.569, 7.997], [-3.172, 5.517, 8.032], [1.546, 2.778, 8.105], [-1.602, 2.769, 8.112], [-0.001, 5.521, 8.048], [6.354, 5.536, 8.2], [-4.797, 2.819, 8.213], [3.14, 5.549, 9.87], [-3.11, 5.526, 9.914], [0.002, 5.379, 9.919], [1.489, 2.641, 10.052], [0.046, 0.177, 10.173], [-4.867, 2.934, 10.195], [3.2, 3.703, 10.319], [1.567, 6.423, 10.686], [-1.529, 6.391, 10.729], [0.01, 3.77, 10.967], [-3.117, 3.842, 11.056], [-1.893, 0.656, 11.088], [-1.505, 2.558, 11.507], [0.096, 6.968, 11.982], [1.366, 1.216, 12.11], [3.264, 3.166, 12.119], [-2.012, 5.149, 12.293], [2.828, 6.109, 12.401], [5.378, 5.21, 12.725], [-4.058, 3.336, 12.85], [0.63, 4.166, 12.841], [-0.17, 1.925, 14.172], [-6.524, 2.844, 14.234], [-1.697, 3.726, 14.255], [-2.497, 1.53, 14.25], [-0.93, 6.09, 14.279], [1.408, 6.556, 14.3], [2.237, 2.374, 14.304], [-3.332, 5.623, 14.315], [3.035, 4.673, 14.257], [-4.126, 3.339, 15.759], [5.433, 5.19, 15.715], [0.653, 4.243, 15.742], [-2.007, 5.174, 16.199], [1.174, 1.494, 16.184], [2.777, 6.095, 16.188], [-1.471, 2.412, 16.681], [0.114, 7.026, 16.686], [3.307, 3.341, 16.703], [-3.09, 4.25, 18.161], [0.092, 0.57, 18.15], [1.687, 5.173, 18.16], [-5.444, 3.798, 18.159], [4.126, 5.639, 18.156], [-0.66, 4.719, 18.155], [-3.877, 1.988, 18.166], [-2.281, 6.598, 18.158], [0.905, 2.912, 18.162], [-1.485, 2.431, 19.622], [0.11, 7.037, 19.629], [3.298, 3.355, 19.629], [-2.017, 5.198, 20.095], [1.172, 1.517, 20.098], [2.768, 6.116, 20.102], [-4.14, 3.357, 20.57], [5.417, 5.19, 20.564], [0.639, 4.281, 20.566], [-2.529, 1.529, 22.034], [-0.933, 6.143, 22.031], [2.25, 2.444, 22.044], [-1.739, 3.79, 22.034], [-6.532, 2.878, 22.061], [3.021, 4.7, 22.048], [-0.178, 1.974, 22.032], [1.402, 6.595, 22.055], [-3.385, 5.66, 22.041], [-4.143, 3.341, 23.515], [5.385, 5.173, 23.497], [0.645, 4.294, 23.492], [-2.039, 5.196, 23.962], [1.172, 1.491, 24.042], [2.759, 6.124, 24.009], [-1.479, 2.407, 24.402], [0.108, 7.067, 24.49], [3.258, 3.338, 24.491]]}}], "notes_on_the_results": {"notes": ["in cell 1 the two interfaces together hold much more N than the semiconductor's formula gives, as the search could add and remove atoms; a real contact with less N to draw on could have another barrier", "the search could add or remove atoms at the chemical potentials given, as if from a reservoir, and the interface energy includes what that gained; had the two crystals been their only source, with pure elements left over, the same cells would give 0.87 J/m², or less if those elements reacted in turn"]}, "run_times": ["structure search with the learned potential PET-MAD (198 atoms): 1,146 s on 16 vCPUs (AMD EPYC).", "r²SCAN relaxation in our DFT code (198 atoms): 551 s on 16 vCPUs (AMD EPYC).", "r²SCAN single point in our DFT code (198 atoms): 1,536 s on 60 vCPUs (Intel Xeon)."]}